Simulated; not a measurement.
{"formula": "Zn4Ga2Al", "space_group": "R-3m", "property": "electric field gradients and quadrupole couplings", "method": {"name": "r²SCAN", "program": "dft", "known_error": "In our tests on 74 crystals, 83 quadrupole couplings of various elements lay typically 10% from the measured ones, and within 25% four times in five, though small ones can be far off."}, "notes": ["The gradients are for atoms at rest. Vzz is the tensor's principal value of largest size. A coupling is the size of eQVzz/h, for the isotope's tabulated quadrupole moment Q (Stone, IAEA, INDC(NDS)-0833, 2021). A site's number counts its element's sites in the structure's order."], "caution": "Some of these results are doubtful; see the notes after them.", "structure": {"cell": {"a": 2.799, "c": 49.21}, "sites": [["Zn", "6c", 0, 0, 0.1447], ["Zn", "6c", 0, 0, 0.2879], ["Ga", "6c", 0, 0, 0.2351], ["Al", "3a", 0, 0, 0]], "relaxed_in": "r²SCAN", "starting_structure": "a calculated one from the Alexandria database"}, "values": {"sites": {"Zn1": {"Vzz_1e21_V_per_m2": null}, "Zn2": {"Vzz_1e21_V_per_m2": -1.41, "asymmetry": 0.0, "isotope": "67Zn", "quadrupole_coupling_size_MHz": 4.17, "highest_NQR_line_MHz": 1.25}, "Ga": {"Vzz_1e21_V_per_m2": -1.45, "asymmetry": 0.0, "isotope": "69Ga", "quadrupole_coupling_size_MHz": 5.98, "highest_NQR_line_MHz": 2.99}, "Al": {"Vzz_1e21_V_per_m2": 0.59, "asymmetry": 0.0, "Vzz_axis": "along c", "isotope": "27Al", "quadrupole_coupling_size_MHz": 2.08, "highest_NQR_line_MHz": 0.625}}}, "ground_state": {"method": "r²SCAN", "program": "dft", "energy_above_hull_meV_per_atom": 90, "magnetic_order": "none"}, "notes_on_the_results": {"notes": ["In 10²¹ V/m², Vzz comes out as −0.01 (asymmetry 0.00) at Zn1. That isn't given as a value, since it changes much with the k-points.", "At Al, a coarser mesh of k-points changes the gradient by 7%.", "By Löwdin's projections, Al's p orbital along the axis of Vzz holds 1.08 electrons, and the two across it 0.78 each on average. These counts move charge from anions to cations, so they compare only between sites with like neighbours, and to about 0.03 electron. In our tests such counts followed large changes of a gradient, but not always those of about 10%.", "At Zn2 and Ga, a coarser mesh of k-points may change the gradient by up to a quarter, or by 0.04 × 10²¹ V/m² where it is small."]}, "run_times": {"this_property": ["r²SCAN single point with electric field gradients (7 atoms, 4,096 k-points): 8 s on 16 vCPUs (AMD EPYC).", "r²SCAN single point with electric field gradients (7 atoms, 1,728 k-points): 28 s on 4 vCPUs (Intel Xeon).", "r²SCAN single point (7 atoms, 784 k-points): 22 s on 4 vCPUs (Intel Xeon).", "Together these used 5.5 vCPU-minutes."]}}